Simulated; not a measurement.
{"film": "Mo3Si", "face": "Mo₃Si(110)", "precursor": "Mo(PF3)6", "co_reactants": ["SiCl4", "H2"], "about": "A calculated cycle of thermal atomic layer deposition (ALD), in growth on one face of the film itself, so it says nothing of nucleation on another material. Its values are calculated, and use a measurement only where they say so. The precursor and the process may never have been tried, and volatility wasn't calculated. * marks an adsorbed species, (g) a gas and (s) a solid. Formulas show which atoms are joined, and no multiple bonds.", "caveat": "In rev-vdW-DF2's tests of this slab with Cl, CO and an adatom, a finer k-mesh than the energies' moved an energy of adsorption by up to 0.008 eV (0.5%), a wider cell (where the site was the same) by 0.005 eV (0.3%), and more held layers by 0.05 eV (3.1%), where the percentages are of those energies' mean size.", "series": ["Thermal ALD on Mo₃Si(110) with SiCl4 and then H2, in which the metal's precursor changes", "Thermal ALD on Mo₃Si(110) from Mo(PF3)6, in which the co-reactant changes", "Thermal ALD from Mo(PF3)6 and SiCl4 and then H2, in which the film or its face changes"], "conditions": "Mo(PF3)6 at 10 Pa for 2 s, then SiCl4 at 100 Pa for 10 s, then H2 at 100 Pa for 10 s, each followed by 5 s in vacuum.", "method": {"slab": "The slab was cut from the crystal at rev-vdW-DF2's lattice (a = 4.891 Å), and is 6.7 Å thick, with its lowest 44% of atoms held and Si outermost. In rev-vdW-DF2 it had the lowest surface energy of 15 endings of 5 low-index faces that aren't polar, each in its smallest cell, at chemical potentials midway between those of the film's equilibria with its two neighbouring solids.", "dft": "Plane-wave PAW DFT in our DFT code. Each adsorbed fragment and each step was calculated alone on a slab about 11 to 14 Å wide. Learned potentials proposed poses and paths, and rev-vdW-DF2 gave the structures and the adsorbates' harmonic vibrations. r²SCAN+rVV10, optB88-vdW and RPBE are single points on those. optB88-vdW is close kin to rev-vdW-DF2, so their agreement shows little. RPBE has no dispersion, and can leave a molecule unbound on those structures, which acts as a false barrier to its landing, so its kinetics means little for bulky precursors.", "network": "The steps were listed by rule: the loss of each ligand, the scissions of small fragments, chosen transfers of H and of ligands, and the ways to volatile products. A step outside that list may be faster. A metal complex or silane that any of our cycles doses is taken only in the pose in which it lands, even where a step makes it on the face. Some have a form that is lower by 0.2 to about 2 eV, so such a step can be far too slow.", "rates": "Harmonic transition-state theory, on the adsorbates' own modes less a saddle's lowest, with those under 50 cm⁻¹ raised to that, and ideal gases with their full entropy. There's no tunnelling, and equivalent paths count once. Diffusion and a molecule's landing in its adsorbed state are assumed to have no barrier. An atom joins or leaves a solid, with no barrier, as a bare adatom. On a flat face a lone one usually lies well above the solid, so the last ligand may leave more easily at a real step or island. A metal atom can also do so with one of the face's O, as at a kink, and in a further run with one halogen. Either can give etching, which may or may not be real. Where DFT's layers of a compound film's own elements, or of Al or Zn, gather into islands, atoms also pass straight between those and the solids, which can speed etching as well as growth, though a step's values are a lone adatom's. Other atoms first have to leave theirs.", "simulation": "Our own mean-field rate equations, with 15 sites a nm² and nothing fitted to measurements, ran from the clean face for up to 100 cycles. Residues can go on building up for thousands, so even a growth that isn't marked as still changing may later fall, or stop. By-products never return, one with a metal, Si or B but no C or H leaves no faster than its vapour pressure in that functional allows (where it isn't also a reactant, and the calculated solids and 100 Pa of O2 can make it up; RPBE's is often many powers of ten above the others', and can give false etching), and the face keeps its structure. In a cycle, residues stay on top and block the face, and a solid that their chemical potentials favour is only noted. The precursor was also run by itself, on the steps that all its cycles on this face share, and once more with its metal's carbides, nitrides, oxides and phosphides free to grow and one atomic layer of the film within reach. Any carbon of its own can also become graphite, with no barrier, in a third such run, and in no other. In those three its own O, and its N except on a nitride, are crowded as its other fragments are. No other solid has a surface of its own, so the model can miss the growth of an oxide that ends a real window. The cycles ended sooner only where they repeated exactly, or were very slow to integrate. Any others are marked as still changing if their deposit varied by over 5% plus 0.005 atoms a nm² in the last 30, unless they swing. A swing's mean can depend on the time steps. The metal and each calculated compound of the film's two elements can grow, with no barrier to nucleation or to mixing, though a bare metal atom reaches a compound only through its pure solid, and one atomic layer of the earlier film can react in each cycle, or in the whole of a reactant's run by itself. Many windows rest on that depth. Si or B that nothing takes up stays adsorbed, so its dose limits itself by assumption. Bare foreign adatoms that are under 1e-20 a site name no solid, unless the face also holds islands of them, or bare carbon chains.", "crowding": "A fragment's binding weakens as in DFT's layers of it, or of one with the same two or more atoms other than H, and steeply beyond the densest, which a small cell can make too sharp for a large ligand. Any other, and NH3, is raised by the layer's spreading pressure times its van der Waals footprint, and if it's volatile by at most its binding. Any attraction in DFT's layers is left out, unless single atoms gather into islands. A gas with a calculated vapour pressure counts as volatile above 1e-4 Pa, a sharp switch that can itself start or stop the growth. Only this cycle's own layers lend their curves, so another cycle on this face may crowd the same fragment differently. A molecule that may lie on top of the layer takes almost no room, so one that evaporates slowly can pile up past a layer. A metal complex's saddle is raised as its reactants are, and any other by the mean of its two sides. There are no hydrogen bonds between unlike species, so NH3 and H2O are hindered too much. In 5678 of our rev-vdW-DF2 calculations of a fragment or a saddle in a layer of another, made after this rule was chosen, the mean rise was 0.52 eV, and 0.80 eV by this rule, whose mean error was 0.50 eV (77% of the rises' mean size). 40% of those layers were of O, CO, Cl or F, and 75% on pure metals. A full layer can jam, since a step's products need their whole size in it, which can give a false lack of growth. Growth can be very sensitive to those sizes: making one residue 7% smaller cut one cycle's a hundredfold, and giving fragments that differ only in H their own sizes, in place of one, moved some onsets by over 200 K, in several functionals alike. The model also assumes that H crowds only H, that bare metal atoms crowd only each other, that a co-reactant's own O, N, halogen, Si, B, Al or Zn species crowd only each other (but for O beside a halide or oxide precursor), and that all the rest crowd each other. In DFT's layers those groups do crowd each other. The assumption stands in for a real layer's defects and for reactions on top of it, so the groups' amounts can add up to more than a real face holds. One further run has a single group."}, "checks_against_measurements": ["This model missed our pass mark against published processes (70% of each outcome right, and temperatures within 50 K, better than guessing their median and 75% in order). So did an earlier version, whose cases guided its changes. It ran at its own doses, on flat faces, and is fitted to no case, but wasn't built blind to any. Growth counted, self-limited or not, at any temperature that the paper tried, unless one foreign solid stayed favoured. The figures are rev-vdW-DF2's. Its new cases are too few for a pass. Of 6 processes that grew the metal, it grew it in 3, but all of those are just old cases with one more dose. In 6 that grew an oxide or a nitride, it grew no metal, but nothing else either. For 7 precursors, its temperatures of decomposition were a mean 219 K from the published ones (42% of the absolute temperature; +162 K with its sign), or 120 K (23%; +40 K) if their carbon can become graphite, against 85 K for guessing their median. Many of the published ones are only upper bounds, and one is disputed. On the old cases, which are no test of the changes, it grew the metal in 19 of the 24 that did (RPBE in 4, and rev-vdW-DF2 in 2 if every adsorbate crowds every other), and wrongly in 3 of the 11 that didn't. It was off by 78 K (16%; +58 K) in 18 lowest reported temperatures of growth, against 47 K for guessing, and by 267 K (50%; +255 K) in 8 of decomposition, or 126 K (24%; +37 K) with graphite, against 86 K. Temperatures outside 50 to 650 °C count as those ends, and without graphite 9 of the 15 precursors didn't decompose below 650 °C. Most of the processes that grew the metal burn the ligands of Ru, Rh or Ir, and none confirms the model's growth from a chloride, or of a silicide or an aluminide.", "Against the tabulated enthalpies of 26 whole reactions of 12 precursors (halides, carbonyls and RuO₄), for each molecule of precursor, the mean absolute error was 1.57 eV (47% of the mean size) in rev-vdW-DF2, 1.59 (47%) in r²SCAN+rVV10, 1.94 (57%) in optB88-vdW and 1.76 (52%) in RPBE. Every one was too far uphill in every method, so the methods' spread doesn't show this error. VASP repeated three of them in all but RPBE, and was a further 0.05 to 0.36 eV uphill (2% to 13% of the error). In rev-vdW-DF2, 93 differences between them of over 0.3 eV (5.1 on average) were 15% off, and 95% had the right sign. So rev-vdW-DF2 missed our pass mark (0.5 eV and 15%). For 3 that burn two precursors' ligands, the mean absolute error was 5.53 eV (8.9% of the mean size) in rev-vdW-DF2, 4.46 (7.1%) in r²SCAN+rVV10, 5.67 (9.1%) in optB88-vdW and 4.88 (7.8%) in RPBE. So rev-vdW-DF2 missed our pass mark (the same).", "Against 15 barriers of small molecules on Ru, Rh, Ir and NiAl, derived from measurements (three are those of functionals that match molecular beams, one of them RPBE), the mean absolute error was 0.41 eV (46% of the mean size) in rev-vdW-DF2, 0.50 (55%) in r²SCAN+rVV10, 0.35 (39%) in optB88-vdW and 0.16 (18%) in RPBE. On average rev-vdW-DF2 put the 7 from the gas 0.56 eV (77%) too low, the 5 splittings on the surface 0.29 eV (31%) too low and the 3 recombinations 0.28 eV (22%) too high. In rev-vdW-DF2, 29 differences between them of over 0.2 eV (0.87 on average) were 58% off, and 86% had the right sign. So rev-vdW-DF2 missed our pass mark (0.2 eV and 25%, with differences under 50% off and 85% right in sign). RPBE met it. Trends between faces are barely tested. No measured case had a halogen, a precursor or a large ligand, or was on Mo or a silicide.", "Against 9 binding energies of H, O and small molecules on Ru, Rh and Ir, derived from measurements, the mean absolute error was 0.33 eV (29% of the mean size) in rev-vdW-DF2, 0.49 (43%) in r²SCAN+rVV10, 0.33 (29%) in optB88-vdW and 0.29 (25%) in RPBE. In rev-vdW-DF2, all of them were too strong. RPBE's error is mostly that of NH₃ and two alkanes, which it binds too weakly or not at all. In rev-vdW-DF2, 7 differences between them of over 0.2 eV (0.61 on average) were 25% off, and 100% had the right sign. So rev-vdW-DF2 missed our pass mark (0.2 eV and 25%, with differences under 50% off and 85% right in sign). Trends between faces are barely tested. No measured case had a halogen, a precursor or a large ligand, or was on Mo or a compound."], "this_network": {"fragments": 63, "steps": {"with a saddle": 70, "with no saddle on their lowest proposed path": 4, "with an estimated top": 1, "dropped, since a fragment of theirs falls apart by itself": 2}, "layers": 11}, "how_steps_are_given": "Each functional's list is the reaction energy and the barrier (electronic, in eV), and log10 of the rate constant per second at 200, 300 and 400 °C. All are for the bare face, and count from reactants that lie apart, so crowding changes them. A rate is the constant times each reactant's coverage, and a landing's is for one site at its dose's pressure. The bonds and the prefactor are rev-vdW-DF2's, and the prefactor goes with the electronic barrier at 300 °C. The lists of fastest steps rank only scissions, chosen transfers and desorption, and not additions or most other reverse steps, which may be faster.", "cycle": {"simulation": "rev-vdW-DF2's at 400 °C", "outcome": "no growth of Mo3Si", "route": "A closed route for one unit of film, which doesn't run at any useful rate. It's pieced together from the commonest steps in any of that simulation's cycles, with a preference for taking up a co-reactant and for ordinary by-products.", "net": {"reaction": "3 Mo(PF3)6(g) + SiCl4(g) + 2 H2(g) → Mo3Si(s) + 18 PF3(g) + 4 HCl(g)", "electronic energy, and free energy at 200, 300 and 400 °C with each gas at 1 bar, in eV": {"rev-vdW-DF2": [10.88, -3.25, -5.93, -8.56], "r²SCAN+rVV10": [14.89, 0.75, -1.93, -4.55], "optB88-vdW": [11.53, -2.6, -5.28, -7.91], "RPBE": [7.04, -7.09, -9.77, -12.4]}, "agreement": "The functionals agree on the sign at 300 °C, where they differ by up to 7.84 eV, or 137% of its mean size.", "by_other_methods": {"about": "Enthalpy at 298 K, partly from measurement. The gases and the solid's free atoms are in each method, in Gaussians, with rev-vdW-DF2's vibrations. The atoms condense by their elements' measured enthalpies of sublimation (CRC Handbook, 2000), and a compound forms from its elements in rev-vdW-DF2. It has no spin–orbit coupling, whose lowering of a heavy atom would put deposition further downhill. No rate or simulation uses it. Against the tabulated enthalpies of 12 reductions of gaseous halides and oxides by H₂, the mean absolute error was 0.46 eV (20% of the mean size) in ωB97M-V, 0.55 (23%) in ωB97M(2) and 0.35 (15%) in CCSD(T). So ωB97M-V missed our pass mark (0.5 eV and 15%). On the 26 reactions by which the slabs' methods were checked, the mean absolute error was 0.72 eV (21% of the mean size) in ωB97M-V, 0.85 (25%) in ωB97M(2) and 0.32 (9.4%) in CCSD(T). On the 3 that burn ligands, the mean absolute error was 1.68 eV (2.7% of the mean size) in ωB97M-V, 1.68 (2.7%) in ωB97M(2) and 0.32 (2.1%) in CCSD(T) (on the 1 that gave a value). No scored case had Rh or Ir.", "enthalpy_at_25_°C_eV": {"ωB97M-V": 8.48, "ωB97M(2)": 10.74}}}, "doses": [{"dose": "Mo(PF3)6", "sum": "3/4 Mo5Si3(s) + 3 Mo(PF3)6(g) → 9/4 Mo3Si(s) + 18 PF3(g)", "steps": [{"step": "Mo(PF3)6(g) → Mo(PF3)6*", "times": "3", "rev-vdW-DF2": [-0.48, 0.0, 3.2, 2.6, 2.2], "r²SCAN+rVV10": [-0.65, 0.0, 3.5, 3.5, 3.4], "optB88-vdW": [-0.7, 0.0, 3.5, 3.5, 3.4], "RPBE": [0.36, 0.36, -5.8, -4.8, -4.2]}, {"step": "Mo(PF3)6* → Mo(PF3)5* + PF3*", "times": "3", "rev-vdW-DF2": [-1.04, 1.34, -0.6, 1.9, 3.6], "r²SCAN+rVV10": [-1.19, 1.45, -1.7, 0.9, 2.8], "optB88-vdW": [-0.98, 1.25, 0.4, 2.7, 4.3], "RPBE": [0.46, 1.54, -2.7, 0.1, 2.1], "bonds_at_the_saddle": "Mo–P 3.81 Å", "log10_prefactor": 13.6}, {"step": "Mo(PF3)5* → Mo(PF3)4* + PF3*", "times": "3", "rev-vdW-DF2": [-1.78, 0.01, 12.2, 12.3, 12.3], "r²SCAN+rVV10": [-1.74, 0.0, 12.4, 12.4, 12.4], "optB88-vdW": [-1.62, 0.01, 12.2, 12.2, 12.2], "RPBE": [-1.93, 0.0, 12.4, 12.4, 12.4], "bonds_at_the_saddle": "Mo–F 2.74 Å", "log10_prefactor": 12.3}, {"step": "Mo(PF3)4* → Mo(PF3)3* + PF3*", "times": "3", "rev-vdW-DF2": [-1.24, 0.91, 5.1, 6.8, 8.0], "r²SCAN+rVV10": [-1.21, 1.13, 2.8, 4.8, 6.3], "optB88-vdW": [-1.15, 0.83, 5.9, 7.4, 8.5], "RPBE": [-1.11, 0.76, 6.7, 8.1, 9.1], "bonds_at_the_saddle": "Mo–P 3.40 Å", "log10_prefactor": 14.8}, {"step": "Mo(PF3)3* → Mo(PF3)2* + PF3*", "times": "3", "rev-vdW-DF2": [0.13, 1.26, 0.7, 3.0, 4.7], "r²SCAN+rVV10": [0.24, 1.48, -1.6, 1.1, 3.1], "optB88-vdW": [0.15, 1.21, 1.2, 3.5, 5.0], "RPBE": [-0.1, 1.14, 2.0, 4.1, 5.6], "bonds_at_the_saddle": "Mo–P 3.37 Å", "log10_prefactor": 14.1}, {"step": "Mo(PF3)2* → Mo(PF3)* + PF3*", "times": "3", "rev-vdW-DF2": [0.06, 1.13, 2.0, 4.1, 5.6], "r²SCAN+rVV10": [0.17, 1.36, -0.4, 2.1, 3.9], "optB88-vdW": [0.07, 1.08, 2.6, 4.6, 6.0], "RPBE": [-0.04, 1.08, 2.6, 4.6, 6.0], "bonds_at_the_saddle": "Mo–P 3.21 Å", "log10_prefactor": 14.1}, {"step": "Mo(PF3)* → Mo* + PF3*", "times": "3", "note": "Its lowest proposed path had no saddle. Any further barrier is the height of a pose on that path over the lowest one.", "rev-vdW-DF2": [-0.04, 1.15, 2.4, 4.6, 6.1], "r²SCAN+rVV10": [-0.06, 1.32, 0.6, 3.1, 4.9], "optB88-vdW": [-0.01, 1.11, 2.8, 5.0, 6.5], "RPBE": [0.08, 1.02, 3.8, 5.8, 7.2], "log10_prefactor": 14.7}, {"step": "PF3* → PF3(g)", "times": "18", "rev-vdW-DF2": [1.44, 1.44, 2.2, 4.6, 6.3], "r²SCAN+rVV10": [1.68, 1.68, -0.4, 2.5, 4.5], "optB88-vdW": [1.43, 1.43, 2.2, 4.7, 6.4], "RPBE": [0.87, 0.87, 8.2, 9.7, 10.6], "log10_prefactor": 17.3}, {"step": "3/4 Mo5Si3(s) → 5/4 Mo3Si(s) + Si*", "reaction_energy_eV": {"rev-vdW-DF2": 0.36, "r²SCAN+rVV10": 0.43, "optB88-vdW": 0.37, "RPBE": 0.46}}, {"step": "Mo* → Mo(s)", "times": "3", "reaction_energy_eV": {"rev-vdW-DF2": -1.19, "r²SCAN+rVV10": -1.27, "optB88-vdW": -1.19, "RPBE": -1.09}}, {"step": "3 Mo(s) + Si* → Mo3Si(s)", "reaction_energy_eV": {"rev-vdW-DF2": -0.87, "r²SCAN+rVV10": -1.03, "optB88-vdW": -0.8, "RPBE": -0.95}}]}, {"dose": "SiCl4", "sum": "5/4 Mo3Si(s) + SiCl4(g) → 3/4 Mo5Si3(s) + 4 Cl*", "steps": [{"step": "SiCl4(g) → SiCl4*", "rev-vdW-DF2": [-0.43, 0.0, 4.8, 4.8, 4.7], "r²SCAN+rVV10": [-0.47, 0.0, 4.8, 4.8, 4.7], "optB88-vdW": [-0.54, 0.0, 4.8, 4.8, 4.7], "RPBE": [0.3, 0.3, -1.7, -0.9, -0.3]}, {"step": "SiCl4* → SiCl3* + Cl*", "note": "Its top is the highest of several saddles.", "rev-vdW-DF2": [-1.21, 0.26, 9.4, 9.9, 10.2], "r²SCAN+rVV10": [-1.04, 0.35, 8.4, 9.1, 9.5], "optB88-vdW": [-1.14, 0.33, 8.7, 9.3, 9.7], "RPBE": [-0.78, 0.62, 5.5, 6.7, 7.5], "bonds_at_the_saddle": "Si–Cl 2.14 Å", "log10_prefactor": 12.2}, {"step": "SiCl3* → SiCl2* + Cl*", "rev-vdW-DF2": [0.09, 0.33, 9.5, 10.1, 10.6], "r²SCAN+rVV10": [0.09, 0.42, 8.7, 9.4, 10.0], "optB88-vdW": [0.14, 0.35, 9.3, 10.0, 10.4], "RPBE": [0.15, 0.45, 8.3, 9.2, 9.7], "bonds_at_the_saddle": "Si–Cl 3.01 Å", "log10_prefactor": 13.1}, {"step": "SiCl2* → SiCl* + Cl*", "rev-vdW-DF2": [0.01, 0.42, 8.3, 9.1, 9.6], "r²SCAN+rVV10": [-0.02, 0.46, 7.8, 8.7, 9.3], "optB88-vdW": [0.05, 0.44, 8.1, 8.9, 9.5], "RPBE": [-0.03, 0.31, 9.5, 10.0, 10.4], "bonds_at_the_saddle": "Cl–Si 2.25 Å", "log10_prefactor": 12.7}, {"step": "SiCl* → Cl* + Si*", "rev-vdW-DF2": [-0.14, 0.24, 10.0, 10.4, 10.7], "r²SCAN+rVV10": [-0.07, 0.36, 8.7, 9.3, 9.8], "optB88-vdW": [-0.07, 0.27, 9.6, 10.1, 10.5], "RPBE": [0.12, 0.39, 8.4, 9.1, 9.6], "bonds_at_the_saddle": "Si–Cl 2.30 Å", "log10_prefactor": 12.5}, {"step": "5/4 Mo3Si(s) + Si* → 3/4 Mo5Si3(s)", "reaction_energy_eV": {"rev-vdW-DF2": -0.36, "r²SCAN+rVV10": -0.43, "optB88-vdW": -0.37, "RPBE": -0.46}}]}, {"dose": "H2", "sum": "2 H2(g) + 4 Cl* → 4 HCl(g)", "steps": [{"step": "H2(g) → H2*", "times": "2", "rev-vdW-DF2": [-0.38, 0.0, 5.8, 5.7, 5.7], "r²SCAN+rVV10": [-0.45, 0.0, 5.8, 5.7, 5.7], "optB88-vdW": [-0.32, 0.0, 5.8, 5.7, 5.7], "RPBE": [-0.16, 0.0, 4.8, 4.7, 4.7]}, {"step": "H2* → 2 H*", "times": "2", "rev-vdW-DF2": [0.2, 0.24, 10.7, 11.1, 11.3], "r²SCAN+rVV10": [0.16, 0.26, 11.1, 11.4, 11.6], "optB88-vdW": [0.27, 0.27, 9.9, 10.4, 10.7], "RPBE": [0.3, 0.3, 9.7, 10.2, 10.6], "bonds_at_the_saddle": "H–H 1.39 Å", "log10_prefactor": 13.2}, {"step": "Cl* + H* → HCl*", "times": "4", "rev-vdW-DF2": [0.87, 0.92, 4.7, 6.5, 7.7], "r²SCAN+rVV10": [0.9, 0.96, 4.3, 6.1, 7.4], "optB88-vdW": [0.83, 0.88, 5.1, 6.8, 8.0], "RPBE": [0.72, 0.74, 6.5, 8.0, 9.1], "bonds_at_the_saddle": "Cl–H 1.33 Å", "log10_prefactor": 14.6}, {"step": "HCl* → HCl(g)", "times": "4", "rev-vdW-DF2": [0.29, 0.29, 11.6, 12.0, 12.2], "r²SCAN+rVV10": [0.32, 0.32, 11.2, 11.7, 12.0], "optB88-vdW": [0.3, 0.3, 11.5, 11.9, 12.2], "RPBE": [-0.12, 0.0, 13.0, 13.1, 13.1], "log10_prefactor": 14.5}]}]}, "competing_reactions": {"fastest_steps_of_each_reactant_and_ligand": {"Mo(PF3)6*": [{"step": "Mo(PF3)6* → Mo(PF3)6(g)", "rev-vdW-DF2": [0.48, 0.48, 13.0, 13.1, 13.1], "r²SCAN+rVV10": [0.65, 0.65, 11.5, 12.5, 13.1], "optB88-vdW": [0.7, 0.7, 11.0, 12.0, 12.8], "RPBE": [-0.36, 0.0, 13.0, 13.1, 13.1], "log10_prefactor": 17.3}, {"step": "Mo(PF3)6* → Mo(PF3)5* + PF3*", "values": "as above"}], "SiCl4*": [{"step": "SiCl4* → SiCl4(g)", "rev-vdW-DF2": [0.43, 0.43, 11.7, 12.3, 12.7], "r²SCAN+rVV10": [0.47, 0.47, 11.3, 11.9, 12.4], "optB88-vdW": [0.54, 0.54, 10.6, 11.3, 11.9], "RPBE": [-0.3, 0.0, 13.0, 13.1, 13.1], "log10_prefactor": 16.1}, {"step": "SiCl4* → SiCl3* + Cl*", "values": "as above"}], "H2*": [{"step": "H2* → H2(g)", "rev-vdW-DF2": [0.38, 0.38, 11.6, 12.2, 12.5], "r²SCAN+rVV10": [0.45, 0.45, 10.9, 11.5, 12.0], "optB88-vdW": [0.32, 0.32, 12.2, 12.6, 12.9], "RPBE": [0.16, 0.16, 13.0, 13.1, 13.1], "log10_prefactor": 15.5}, {"step": "H2* → 2 H*", "values": "as above"}], "PF3*": [{"step": "PF3* → PF2* + F*", "rev-vdW-DF2": [-0.15, 0.84, 3.9, 5.4, 6.5], "r²SCAN+rVV10": [-0.01, 0.97, 2.5, 4.3, 5.5], "optB88-vdW": [-0.16, 0.86, 3.6, 5.2, 6.3], "RPBE": [-0.2, 0.91, 3.1, 4.8, 6.0], "bonds_at_the_saddle": "P–F 2.01 Å", "log10_prefactor": 12.8}, {"step": "PF3* → PF3(g)", "values": "as above"}]}, "the_precursor_alone": {"about": "One dose and purge of the precursor on the clean face at 400 °C, in rev-vdW-DF2's simulation.", "gases_given_off_less_taken_up_per_nm2": {}, "left_on_each_nm2": {}}, "by_thermodynamics": {"about": "Each reactant's most favourable overall reaction by itself or with the film, whatever its rate, among the calculated solids and this network's gases, by rev-vdW-DF2's free energy at 300 °C.", "Mo(PF3)6": {"reaction": "9/2 Mo3Si(s) + Mo(PF3)6(g) → 17/4 Mo3P(s) + 7/4 MoP(s) + 9/2 SiF4(g)", "electronic energy, and free energy at 200, 300 and 400 °C with each gas at 1 bar, in eV": {"rev-vdW-DF2": [-14.88, -17.57, -18.08, -18.58], "r²SCAN+rVV10": [-14.8, -17.5, -18.01, -18.51], "optB88-vdW": [-15.12, -17.81, -18.32, -18.82], "RPBE": [-14.39, -17.09, -17.6, -18.1]}, "agreement": "The functionals agree on the sign at 300 °C, where they differ by up to 0.72 eV, or 4% of its mean size."}, "SiCl4": "none", "H2": "none"}, "decomposition_in_the_gas": {"method": "Single points in Gaussian bases in our DFT code, on PBE0-D3(BJ) structures, for the single steps that a search with the learned potential OrbMol-v2 found likeliest. Saddles have transition-state theory's rates, and bonds that break without one a ceiling, from rejoining at every collision. The rates are for 10 Pa of the vapour in 100 Pa of N2, and are forward ones alone, so less is lost where the products rejoin. Surfaces, chains and routes of several steps aren't counted, and can be far faster. Against 5 measured rates of silanes' and aluminium alkyls' eliminations at high pressure, the rates were off by a mean factor of 18.1 in ωB97M-V, 19.8 in PBE0-D3(BJ) and 86.0 in r²SCAN-D4. As free-energy barriers, in ωB97M-V, 8 differences between them of over 0.2 eV (0.68 on average) were 29% off, and 100% had the right sign. So ωB97M-V missed our pass mark (tenfold, with differences under 50% off and 85% right in sign). No transition metal's rate was checked, nor the slowing at low pressure. These rates aren't in the simulation.", "Mo(PF3)6": {"fastest_at_400_°C": "Mo(PF3)6 → Mo(PF3)5 + PF3", "log10 of a ceiling on the calculated channels' forward rate per second at 200, 300 and 400 °C": {"ωB97M-V": [0.9, 4.5, 6.5], "PBE0-D3(BJ)": [0.1, 3.7, 6.2], "r²SCAN-D4": [0.7, 4.3, 6.5], "ωB97M(2)": [-0.1, 3.6, 6.1]}}, "SiCl4": {"fastest_at_400_°C": "SiCl4 → SiCl3 + Cl", "log10 of a ceiling on the calculated channels' forward rate per second at 200, 300 and 400 °C": {"ωB97M-V": [-33.7, -25.2, -19.3], "PBE0-D3(BJ)": [-31.8, -23.6, -18.0], "r²SCAN-D4": [-31.6, -23.5, -17.9], "ωB97M(2)": [-33.3, -24.9, -19.1], "CCSD(T)": [-32.7, -24.4, -18.6]}}, "H2": {"fastest_at_400_°C": "H2 → 2 H", "log10 of a ceiling on the calculated channels' forward rate per second at 200, 300 and 400 °C": {"ωB97M-V": [-39.8, -31.6, -25.8], "PBE0-D3(BJ)": [-38.0, -30.1, -24.5], "r²SCAN-D4": [-39.4, -31.3, -25.6], "ωB97M(2)": [-39.8, -31.6, -25.8], "CCSD(T)": [-40.2, -31.9, -26.1]}}}}, "simulated_growth": {"about": "Simulated every 25 °C. Growth is the metal's atoms a nm² in the last cycle, and counts from 0.15. It's unlimited, as in chemical vapour deposition, if it's over 30 or if a dose of the precursor by itself still deposits over a quarter as much after 200 to 1,900 s of it, on the shared steps, which lack any traps or routes that this cycle's add. That deposit may then still be changing, by tenfold or more. What one reactant deposits otherwise is named at about that share, and etching is a net loss of the metal. Such rates assume an endless supply of gas. Self-limited growth needn't be saturated, since the cycle may clear the residues that stop a reactant by itself. A window is where growth is self-limited, the metal's share of the deposit is within 9 at.% of the film's, the precursor doesn't go on depositing with its residues, and no foreign solid is named. One is named only if it's favoured at the end of every dose (in unlimited growth, of the precursor's), among the elements and the incomplete set of compounds, nearly all binary, that were calculated. The face also has to hold over one atom a nm² of each of its foreign elements, even if only in whole ligands, so a solid may be favoured within a window too. Of several, the one that gains most for each of its atoms is named, though another may be more stable. All four functionals put every checked deposition from a halide, a carbonyl or RuO4 too far uphill, by about half of its enthalpy's mean size, so a lack of growth, or etching, may be false even where they agree.", "rev-vdW-DF2": {"outcomes": {"50 to 450 °C": "no growth of Mo3Si", "475 to 575 °C": "etching", "600 to 650 °C": "etching; a dose converts or removes nearly all of the main solid within reach, so the amounts may depend on that assumed depth"}, "°C": [100, 150, 200, 250, 300, 350, 400], "Mo in a cycle": [0, 0, 0, 0, 0, 0, 0], "Si in a cycle": [0, 0, 0, 0, 0, 0, 0], "Mo from the precursor alone": [0, 0, 0, 0, 0, 0, 0], "at_400_°C_where_the_cycles_give_no_growth": {"left_on_each_nm2": {"Si*": 0.051}, "most_limiting_step": "Mo(PF3)6* → Mo(PF3)5* + PF3*, in the dose and purge of Mo(PF3)6. Its barrier on the bare face is 1.34 eV. Made ten times faster both ways, it raises the growth a few cycles later from -3.5e-06 to 7.2e-06, the most of 24 tried that pile up no residue. Over the last 20 of 200 more cycles the mean growth is 7.1e-06 with that haste, and -3.5e-06 without."}}, "r²SCAN+rVV10": {"outcomes": {"50 to 550 °C": "no growth of Mo3Si", "575 to 650 °C": "etching"}, "°C": [100, 150, 200, 250, 300, 350, 400], "Mo in a cycle": [0, 0, 0, 0, 0, 0, 0], "Si in a cycle": [0, 0, 0, 0, 0, 0, 0], "Mo from the precursor alone": [0, 0, 0, 0, 0, 0, 0], "still_changing_in_the_last_cycle": "100 °C", "at_400_°C_where_the_cycles_give_no_growth": {"left_on_each_nm2": {"Si*": 5.3}, "most_limiting_step": "Mo(PF3)6* → Mo(PF3)5* + PF3*, in the dose and purge of Mo(PF3)6. Its barrier on the bare face is 1.45 eV. Made ten times faster both ways, it raises the growth a few cycles later from 3.1e-06 to 3.1e-05, the most of 25 tried that pile up no residue. Over the last 20 of 200 more cycles the mean growth is 3.1e-05 with that haste, and 3.1e-06 without."}}, "optB88-vdW": {"outcomes": {"50 to 425 °C": "no growth of Mo3Si", "450 to 525 °C": "etching", "550 to 650 °C": "etching; a dose converts or removes nearly all of the main solid within reach, so the amounts may depend on that assumed depth"}, "°C": [100, 150, 200, 250, 300, 350, 400], "Mo in a cycle": [0, 0, 0, 0, 0, 0, 0], "Si in a cycle": [0.045, 0, 0, 0, 0, 0, 0], "Mo from the precursor alone": [0, 0, 0, 0, 0, 0, 0], "at_400_°C_where_the_cycles_give_no_growth": {"left_on_each_nm2": {"P*": 0.066}}}, "RPBE": {"outcomes": {"50 to 650 °C": "no growth of Mo3Si"}, "°C": [100, 150, 200, 250, 300, 350, 400], "Mo in a cycle": [0, 0, 0, 0, 0, 0, 0], "Si in a cycle": [0, 0, 0, 0, 0, 0, 0], "Mo from the precursor alone": [0, 0, 0, 0, 0, 0, 0], "where_the_film_loses_almost_only_Si,_which_can't_last": "600 to 650 °C", "at_400_°C_where_the_cycles_give_no_growth": {"left_on_each_nm2": {}, "most_limiting_step": "None was confirmed. Making SiCl4* → SiCl3* + Cl* ten times faster both ways raises the growth a few cycles later from 3.6e-05 to 0.00028, the most of 4 tried that pile up no residue, but that gain fades. Over the last 20 of 200 more cycles the mean growth is 1e-05 with that haste, and 2e-05 without. No other step was followed so long."}}, "rev-vdW-DF2, if every adsorbate crowds every other": {"50 to 450 °C": "no growth of Mo3Si", "475 to 575 °C": "etching", "600 to 650 °C": "etching; a dose converts or removes nearly all of the main solid within reach, so the amounts may depend on that assumed depth"}, "rev-vdW-DF2, if a metal atom can join or leave the film with one halogen, as at a kink": {"50 to 450 °C": "no growth of Mo3Si", "475 to 575 °C": "etching", "600 to 650 °C": "etching; a dose converts or removes nearly all of the main solid within reach, so the amounts may depend on that assumed depth"}}, "one_simulated_cycle": {"about": "Cycle 100 of rev-vdW-DF2's simulation at 400 °C, on each nm². Only the largest amounts are given.", "doses": [{"dose": "Mo(PF3)6", "gases_given_off_less_taken_up": {}, "left_after_its_purge": {"Si*": 0.051}, "change_in_solids": {}}, {"dose": "SiCl4", "gases_given_off_less_taken_up": {"SiCl4(g)": -3.0, "SiCl2(g)": 3.0}, "left_after_its_purge": {"Cl*": 5.9}, "change_in_solids": {"Mo3Si(s)": -0.065, "Mo5Si3(s)": 0.034}}, {"dose": "H2", "gases_given_off_less_taken_up": {"HCl(g)": 5.9, "H2(g)": -3.0}, "left_after_its_purge": {"Si*": 0.051}, "change_in_solids": {"Mo3Si(s)": 0.065, "Mo5Si3(s)": -0.034}}]}, "simulated_window_up_to_400_°C": {"rev-vdW-DF2": "none", "r²SCAN+rVV10": "none", "optB88-vdW": "none", "RPBE": "none", "agreement": "No functional has one.", "rev-vdW-DF2, if every adsorbate crowds every other": "none", "rev-vdW-DF2, if a metal atom can join or leave the film with one halogen, as at a kink": "none"}}